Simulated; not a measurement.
{"formula": "RbSbO2", "space_group": "C2/c", "property": "large polarons", "method": {"name": "r²SCAN, by Fröhlich's model and Feynman's solution of it, from the band masses, the Born charges and the vibrations at Γ", "program": "dft", "known_error": "In our tests on six simple semiconductors and halides, the electrons' coupling lay within 20% of the value that follows from measurements in five (listed by Devreese, arXiv:cond-mat/0004497) and was half of it in CuCl (whose measured phonon we took from memory), and holes, edges of d or f bands and compounds of Pb, Bi or Po weren't tested."}, "notes": ["Spin–orbit coupling is left out. Where an edge is made of the levels of Sb, other than s levels, it can change that carrier's mass severalfold, and the other values change with the mass.", "Masses are in electron masses, at the polar phonons' energy from each band edge, and α is the Fröhlich coupling. The model leaves out short-range forces, which can trap a carrier whatever its α.", "Here k is in the reciprocal vectors of the cell that is given.", "The remaining notes are on the crystal's structure and ground state.", "The gap in r²SCAN is typically 20 to 30% too narrow, by our tests."], "caution": "The crystal's structure or ground state is in some doubt; see the notes after the results.", "values": {"electron_frohlich_coupling": 3.51, "electron_polaron_binding_meV": 153, "electron_polaron_mass_m_e": 2.2, "hole_frohlich_coupling": 6.98, "hole_polaron_binding_meV": null, "hole_polaron_mass_m_e": null, "mean_longitudinal_polar_phonon_meV": 41}, "structure": {"cell": {"a": 8, "b": 9.021, "c": 5.596, "beta": 123.32}, "sites": [["Rb", "4e", 0, 0.1415, 0.25], ["Sb", "4e", 0, 0.5892, 0.25], ["O", "8f", 0.1756, 0.4528, 0.21]], "relaxed_in": "r²SCAN", "starting_structure": "a calculated one from the Materials Project"}, "ground_state": {"method": "r²SCAN", "program": "dft", "energy_above_hull_meV_per_atom": 0, "magnetic_order": "none"}, "notes_on_the_results": {"notes": ["ε∞ is 3.39 and ε₀ is 9.29, and 1/ε∞ − 1/ε₀, as a mean over directions, is 0.180. The longitudinal polar modes that screen most lie between 14 and 79 meV. One mean stands for them only roughly.", "Electrons, at the zone-boundary point k = (0, 1, 0): the conductivity mass is 0.95, and α uses ⟨√m⟩² = 1.0. Summed over the polar modes, α is 3.51, and with a mean phonon of 41 meV the length √(ħ/2mω) is 9.4 Å. The polaron is bound by 153 meV, and its mass is 2.2. With the band's anisotropy, the coupling adds to the polaron's mass, to first order, as α = 3.87 would in a round band. By direction and band, the masses run from about 0.64 to 2.1 or more, so one mass stands for them only roughly.", "Holes, at a point near k = (0, 0.75, 0): the conductivity mass is 2.8, and α uses ⟨√m⟩² = 3.8. Summed over the polar modes, α is 6.98, and with a mean phonon of 38 meV the length √(ħ/2mω) is 5.2 Å. The polaron is bound by 304 meV, and its mass is 74. With the band's anisotropy, the coupling adds to the polaron's mass, to first order, as α = 9.90 would in a round band. By direction and band, the masses run from about 1.1 to 14 or more, so one mass stands for them only roughly. The polaron's binding and mass count as no value, since so strongly coupled a carrier may well trap itself and hop, which a large polaron's model doesn't describe.", "Each band within 0.12 eV of an edge is calculated out to 0.4 Å⁻¹ from it, and interpolated smoothly between the calculated directions. The conductivity mass is from the carriers' mean squared speed in those bands, by Boltzmann's weights. Their kT is set to two fifths of the phonons' energy, so that a parabolic band's current would be carried at that energy.", "For the coupling and the range of masses, a band is taken as a parabola in each direction, which understates α and the polaron's mass where it flattens further out. Where it doesn't reach the phonons' energy, the parabola is fitted where it comes nearest to that, and is rough. In the coupling, a split-off band counts by its Boltzmann factor at 300 K, or is left out if it's over 0.04 eV away and flat in some direction. A polaron's mass is the conductivity mass times the factor that Feynman's whole solution gives for the ellipsoid that best fits its band.", "The remaining notes are on the crystal's structure and ground state.", "Learned potentials relaxed some other structures of this formula and put them higher, and DFT didn't calculate them, so one may still be lower."]}, "run_times": {"this_property": ["r²SCAN DFPT Γ-point phonons, permittivity and Born charges with their ground state (8 atoms, 80 k-points, further k-points of its own for the field's response): 19 s on 16 vCPUs (AMD EPYC).", "r²SCAN single point with band energies, 2 runs (8 atoms, 60 k-points): 6 s (bands at 1 k-point) and 14 s (bands at 105 k-points) on 4 vCPUs (AMD EPYC).", "r²SCAN single point with band energies (8 atoms, 60 k-points, bands at 197 k-points): 8 s on 16 vCPUs (AMD EPYC).", "Together these used 8.5 vCPU-minutes."]}}